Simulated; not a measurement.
{"formula": "MgInF3", "space_group": "C2/m", "property": "band gap under pressure", "method": {"name": "r²SCAN+rVV10, from cells of slightly less and more volume with the shape and atoms relaxed, at 0 K", "program": "dft", "known_error": "In our tests of r²SCAN on nine mostly stiff crystals without moments, the gap's dE/d ln V was on average 1.0 eV from the measured one and its dE/dP 7 meV per GPa, though a soft crystal's error per GPa can be many times that."}, "notes": ["Its molecules, chains or layers are only weakly bound to one another, so the modulus, and any slope per GPa, is rough.", "The remaining notes are on the crystal's structure and ground state.", "The gap of a halide in r²SCAN+rVV10 is typically 25 to 35% too narrow, by our tests."], "structure": {"cell": {"a": 9.688, "b": 3.886, "c": 8.736, "beta": 105.75}, "sites": [["Mg", "4i", 0.1296, 0, 0.4344], ["In", "4i", 0.3538, 0, 0.15], ["F", "4i", 0.0815, 0, 0.6466], ["F", "4i", 0.1574, 0, 0.2267], ["F", "4i", 0.3429, 0, 0.5394]], "relaxed_in": "r²SCAN+rVV10", "starting_structure": "a calculated one from the Alexandria database"}, "values": {"gap_slope_with_pressure_meV_per_GPa": -178, "gap_slope_with_log_volume_eV": 3.63, "least_direct_gap_slope_with_log_volume_eV": 1.05, "hydrostatic_bulk_modulus_GPa": 20.4}, "ground_state": {"method": "r²SCAN+rVV10", "program": "dft", "energy_above_hull_meV_per_atom": 94, "band_gap_eV": 2.46, "magnetic_order": "none"}, "notes_on_the_results": {"notes": ["With 2% less and more volume (steps of 0.02 in ln V), and the shape and atoms relaxed, the pressure changes by +0.43 and −0.38 GPa, which is a bulk modulus of 20.4 GPa. Each 1% of volume changes a by 0.28%, b by 0.06% and c by 0.72%, and the angles too.", "The r²SCAN+rVV10 gap changes by −73 meV when squeezed and by +73 meV when stretched, so dE/d ln V is 3.63 eV and dE/dP is −178.0 meV per GPa.", "The least direct gap changes by −18 meV when squeezed and by +24 meV when stretched, so its dE/d ln V is 1.05 eV and its dE/dP is −51.6 meV per GPa."]}, "run_times": {"this_property": ["r²SCAN+rVV10 relaxation in a fixed cell, 9 runs (10 atoms, 240 k-points): from 8 s (1 step) to 18 s (6 steps) on 16 vCPUs (AMD EPYC), summing to 1.8 min.", "r²SCAN+rVV10 single point with band energies, 3 runs (10 atoms, 60 k-points, bands at 55 k-points): 9 to 10 s each on 4 vCPUs (AMD EPYC), summing to 29 s.", "Together these used 30 vCPU-minutes."]}}